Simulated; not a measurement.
{"property": "core-level binding energies and their shifts (XPS)", "surface": "Si(100)-(2×1), with one NH₂ and one H on each dimer, and every NH₂ on the same side of the row", "species": "Hhfac (hexafluoroacetylacetone (enol)), after a reaction on the surface. 1 of its O is bonded to 1 Si of the surface; 1 of its C is bonded to 1 Si of the surface. It has gone into one of the slab's bonds. Within the slab 1 Si–Si bond opened.", "structure_from": "r²SCAN+rVV10 in our DFT code relaxed it, after a search with a learned potential. That search was for the whole adsorbate and met this product on the way, so other products may lie lower, and the barrier to it wasn't calculated. In that functional it lies at -1.66 eV from the clean slab and the free adsorbate.", "series": ["Core levels of the products of the adsorption of Hhfac on Si(100), changing how the surface is ended"], "slab": "The slab was cut from the bulk crystal, with 7 atomic layers and an H-capped back. The lowest 2 layers and their H are held. The top's arrangement is the lowest in DFT of several that annealing with the learned potential PET-MAD-S proposed. Here its cell has 56 Si, 30 H, 4 N, 2 O, 5 C and 6 F in all, on 1.18 nm², which makes 0.85 of the added species per nm².", "definition": "A binding energy is the energy that takes one electron out of that atom's core shell, with the other electrons relaxed and the nuclei held, as in the main line of an X-ray photoelectron spectrum (XPS). It counts from the clean face's vacuum level, with the substrate's own lines held where they are on the clean face, as spectra are aligned in practice. A measured spectrum counts from the sample's Fermi level, and so lies several eV lower, so it's the distances between the lines here, the substrate's included, that compare with one. A shift is this line less the other, so that a positive one is a higher binding energy. Its initial-state part is the change in the depth of the shell's Kohn–Sham level without a hole, and its final-state part is the rest, which is negative where the hole is better screened. Satellites, multiplets and vibrations are left out.", "method": "Plane-wave PAW DFT in VASP 6.6.1, in r²SCAN, HSE06 and PBEsol, all on that one structure, with a cutoff of 450 eV, real-space projectors, Gaussian smearing of 0.05 eV, a shifted 2×2 mesh, and the Coulomb kernel cut off across the vacuum. The PAW files are Si_GW, H, N_GW, O, C and F. Each energy is the difference of two self-consistent total energies, with and without the hole (ΔSCF). The hole is spherical and has no spin, and the rest of the core is frozen. The runs have no spin. The electron leaves the slab. Our own classical correction turns the thin slab, with a hole in every cell, into a thick solid with one hole. It treats the hole as a charge in a layered dielectric (after Komsa and Pasquarello, Phys. Rev. Lett. 110, 095505, 2013), whose permittivity is the slab's own answer to a field in r²SCAN. With a hole the bands' fillings are held, with few or no empty bands, so VASP's warnings of too few bands and of their order are expected. The energy is minimised until a step gains under 3 meV, or for at most 16 steps (twice, if those still gain over 30), in PBEsol from the ground state's orbitals, and then in each other functional from the last one's. That aims at the state which grows out of the ground state, though where the hole pulls an empty level down, electrons can drift into it. HSE06 took one point of that mesh, plus r²SCAN's change from there to the whole mesh. Charges are Bader's, from critic2, and count the hole's own. They're only a rough guide to a shift, since a hole makes its atom's basin swell, and the border between two atoms of one element moves easily. So a species' gain of Bader electrons overstates what the hole draws from the slab, most of all where its atom is bonded to the surface. A bond here is a distance within about 0.4 Å of the sum of two covalent radii.", "scale": "The calculation gives only differences, so each functional is made to match one measured line of each element, which no shift depends on: O 1s at 539.9 eV in H2O gas (as given by Ozaki et al., 2016); C 1s at 290.84 eV in CH4 gas (as given by Wang and Chong, 2025); F 1s at 694.31 eV in HF gas (as given by Beach, 1985); Si 2p3/2 at 107.1 eV in SiH4 gas (our estimate from the 107.3 eV that Ozaki et al., 2016 give for Si 2p, which we take for the doublet's centre).", "known_errors": "Our lab check was on bare and ended faces of Si, Ge, diamond and SiC, small organic molecules on Si and Ge, and bare III–V faces. r²SCAN missed 31 measured shifts between two lines of one element in one sample by 0.12 eV on average, or 25% of their mean size (HSE06 by 0.12 eV and PBEsol by 0.14 eV), and by 0.6 at most, and had the right sign in 24 of the 25 of 0.2 eV or more. It missed 6 distances between lines of unlike elements by 0.17 eV on average, or 0.06% (HSE06 by 0.16 eV and PBEsol by 0.24 eV), and by 0.3 at most. In a change of those from one species or surface to another it missed by 0.23 eV, or 25% of the changes' mean size. That met our own marks. It had no case like this one, with such a species on this sort of substrate, so these values' errors may be larger. On the molecules by which we chose the PAW files, r²SCAN's shifts differed on average from those of all-electron PySCF, whose whole core relaxes, by 0.03 eV for O (2%; 8 molecules; 0.05 eV in the final-state part alone), 0.05 eV for C (1%; 10 molecules; 0.03 eV in the final-state part alone), 0.03 eV for F (3%; 8 molecules; 0.01 eV in the final-state part alone) and 0.18 eV for Si (7%; 6 molecules; 0.11 eV in the final-state part alone). In tests on a few insulators and semiconductors, a line moved by 0.03 eV on average and 0.16 at most with the holes twice as far apart, at the same coverage (21 holes, in PBEsol); by 0.03 eV on average and 0.10 at most with a thicker slab (9 holes, in PBEsol); by 0.01 eV on average and 0.08 at most with a finer k-mesh (15 holes, in PBEsol); by 0.03 eV on average and 0.13 at most with a cutoff of 600 eV and exact projectors (9 holes, in r²SCAN). No shift of a surface species from a free molecule was checked against measurements, and such a one also has the error of the face's vacuum level. The lines are for this coverage, and include the field of the species in the other cells. In three PBEsol tests outside metals, a quarter of the coverage moved a line by 0.14 to 0.37 eV, or 14 to 27% of the species' change to the vacuum level. A line also depends on its structure: bonds 0.02 Å shorter moved one molecule's Hf 4f by 0.22 eV.", "substrate": {"about": "Its own lines are of a hole on one atom near the clean slab's middle, which is only 6 Å under its outermost atoms, moved by their initial-state shifts to the mean of that element's atoms there.", "binding_energy_eV": {"Si 2p3/2": {"r²SCAN": 103.25, "HSE06": 103.36, "PBEsol": 103.39}}, "standard_deviation_of_those_atoms'_levels_in_r²SCAN_eV": {"Si": 0.16}, "electronic_permittivity_in_the_slab's_middle_in_r²SCAN": 11.2, "change_of_the_vacuum_level_from_the_clean_face's_in_r²SCAN_eV": 0.6}, "lines": [{"line": "O 1s", "atom": "O1", "which_is": "O in C5H2F6O2, bonded to C, and to Si of the surface", "atoms_like_it_with_itself": 1, "bond_lengths_ang": {"C": [1.42], "surface Si": [1.69]}, "hydrogen_bonds": ["accepted from O, 1.80 Å from the H"], "height_over_the_clean_face's_outermost_heavy_atom_ang": -0.3, "binding_energy_eV": {"r²SCAN": 536.41, "HSE06": 536.38, "PBEsol": 536.44}, "shifts": [{"from": "free Hhfac's O bonded to C", "eV": {"HSE06": -2.53}, "initial-state_part_in_r²SCAN_eV": -0.73, "final-state_part_in_r²SCAN_eV": -1.77}], "in_r²SCAN": {"bader_charge_without_and_with_the_hole_e": [-1.39, -0.83], "species'_gain_of_bader_electrons_with_the_hole": 0.28, "correction_for_the_hole's_images_already_included_eV": 2.7}}, {"line": "C 1s", "atom": "C2", "which_is": "C in C5H2F6O2, bonded to O and 2 C, and to Si of the surface", "atoms_like_it_with_itself": 1, "bond_lengths_ang": {"O": [1.42], "C": [1.51, 1.54], "surface Si": [1.97]}, "height_over_the_clean_face's_outermost_heavy_atom_ang": 0.0, "binding_energy_eV": {"r²SCAN": 291.05, "HSE06": 291.19, "PBEsol": 291.03}, "shifts": [{"from": "free Hhfac's C bonded to O and 2 C (the one at 294.47 eV in r²SCAN, 1.23, 1.43 and 1.54 Å from its heavy neighbours)", "eV": {"r²SCAN": -3.42, "HSE06": -3.54, "PBEsol": -3.33}, "initial-state_part_in_r²SCAN_eV": -1.28, "final-state_part_in_r²SCAN_eV": -2.14}], "in_r²SCAN": {"bader_charge_without_and_with_the_hole_e": [0.03, -0.69], "species'_gain_of_bader_electrons_with_the_hole": 0.33, "correction_for_the_hole's_images_already_included_eV": 2.79}}, {"line": "F 1s", "atom": "F3", "which_is": "F in C5H2F6O2, bonded to C", "atoms_like_it_with_itself": 6, "bond_lengths_ang": {"C": [1.34]}, "height_over_the_clean_face's_outermost_heavy_atom_ang": 2.1, "binding_energy_eV": {"r²SCAN": 692.2, "HSE06": 692.21, "PBEsol": 692.14}, "shifts": [{"from": "free Hhfac's F bonded to C (the mean of 6 such atoms, at 694.49 eV in r²SCAN, which lie from 694.41 to 694.63)", "eV": {"r²SCAN": -2.29, "HSE06": -2.32, "PBEsol": -2.31}, "initial-state_part_in_r²SCAN_eV": -0.81, "final-state_part_in_r²SCAN_eV": -1.48}], "in_r²SCAN": {"bader_charge_without_and_with_the_hole_e": [-0.67, 0.06], "species'_gain_of_bader_electrons_with_the_hole": 0.2, "range_of_the_like_atoms'_initial-state_shifts_from_this_one_eV": [-0.15, 0.21], "correction_for_the_hole's_images_already_included_eV": 3.1}}, {"line": "O 1s", "atom": "O4", "which_is": "O in C5H2F6O2, bonded to H and C", "atoms_like_it_with_itself": 1, "bond_lengths_ang": {"H": [0.98], "C": [1.35]}, "hydrogen_bonds": ["accepted from N, 2.10 Å from the H", "donated to O, 1.80 Å from the H"], "height_over_the_clean_face's_outermost_heavy_atom_ang": 1.7, "binding_energy_eV": {"r²SCAN": 537.91, "HSE06": 537.89, "PBEsol": 537.86}, "shifts": [{"from": "free Hhfac's O bonded to H and C", "eV": {"r²SCAN": -2.52, "HSE06": -2.53, "PBEsol": -2.54}, "initial-state_part_in_r²SCAN_eV": -1.2, "final-state_part_in_r²SCAN_eV": -1.32}], "in_r²SCAN": {"bader_charge_without_and_with_the_hole_e": [-1.22, -0.74], "species'_gain_of_bader_electrons_with_the_hole": 0.19, "correction_for_the_hole's_images_already_included_eV": 3.03}}, {"line": "C 1s", "atom": "C5", "which_is": "C in C5H2F6O2, bonded to 3 F and C", "atoms_like_it_with_itself": 2, "bond_lengths_ang": {"F": [1.34, 1.34, 1.35], "C": [1.51]}, "height_over_the_clean_face's_outermost_heavy_atom_ang": 2.4, "doubt": "Its energy was slow to settle, probably as electrons drifted into a level that the hole pulls down. So every functional's value may include some or all of that transfer, and a measured line may be split, or lie higher. ", "binding_energy_eV": {"r²SCAN": 296.82, "HSE06": 297.09, "PBEsol": 296.59}, "shifts": [{"from": "free Hhfac's C bonded to 3 F and C (the one at 299.11 eV in r²SCAN, 1.34, 1.34, 1.34 and 1.52 Å from its heavy neighbours)", "eV": {"r²SCAN": -2.29, "HSE06": -2.27, "PBEsol": -2.3}, "initial-state_part_in_r²SCAN_eV": -0.97, "final-state_part_in_r²SCAN_eV": -1.32}], "in_r²SCAN": {"bader_charge_without_and_with_the_hole_e": [1.84, 0.83], "species'_gain_of_bader_electrons_with_the_hole": 0.16, "correction_for_the_hole's_images_already_included_eV": 3.23}}, {"line": "C 1s", "atom": "C6", "which_is": "C in C5H2F6O2, bonded to 2 C and O", "atoms_like_it_with_itself": 1, "bond_lengths_ang": {"C": [1.34, 1.51], "O": [1.35]}, "height_over_the_clean_face's_outermost_heavy_atom_ang": 1.6, "doubt": "Its energy was slow to settle, probably as electrons drifted into a level that the hole pulls down. So every functional's value may include some or all of that transfer, and a measured line may be split, or lie higher. ", "binding_energy_eV": {"r²SCAN": 291.1, "HSE06": 291.23, "PBEsol": 291.06}, "shifts": [{"from": "free Hhfac's C bonded to O and 2 C (the one at 294.33 eV in r²SCAN, 1.31, 1.36 and 1.52 Å from its heavy neighbours)", "eV": {"r²SCAN": -3.23, "HSE06": -3.25, "PBEsol": -3.21}, "initial-state_part_in_r²SCAN_eV": -1.58, "final-state_part_in_r²SCAN_eV": -1.65}], "in_r²SCAN": {"bader_charge_without_and_with_the_hole_e": [0.52, -0.54], "species'_gain_of_bader_electrons_with_the_hole": 0.25, "correction_for_the_hole's_images_already_included_eV": 2.97}}, {"line": "C 1s", "atom": "C7", "which_is": "C in C5H2F6O2, bonded to H and 2 C", "atoms_like_it_with_itself": 1, "bond_lengths_ang": {"H": [1.08], "C": [1.34, 1.51]}, "height_over_the_clean_face's_outermost_heavy_atom_ang": 0.8, "binding_energy_eV": {"r²SCAN": 289.11, "HSE06": 289.2, "PBEsol": 289.13}, "shifts": [{"from": "free Hhfac's C bonded to H and 2 C", "eV": {"r²SCAN": -2.68, "HSE06": -2.63, "PBEsol": -2.68}, "initial-state_part_in_r²SCAN_eV": -0.94, "final-state_part_in_r²SCAN_eV": -1.74}], "in_r²SCAN": {"bader_charge_without_and_with_the_hole_e": [0.04, -1.22], "species'_gain_of_bader_electrons_with_the_hole": 0.21, "correction_for_the_hole's_images_already_included_eV": 2.99}}, {"line": "Si 2p3/2", "atom": "Si8", "which_is": "surface Si bonded to N and 2 Si, and to O of the species", "atoms_like_it_with_itself": 1, "bond_lengths_ang": {"N": [1.71], "Si": [2.35, 2.37], "species O": [1.69]}, "height_over_the_clean_face's_outermost_heavy_atom_ang": -1.5, "binding_energy_eV": {"r²SCAN": 104.91, "HSE06": 105.0, "PBEsol": 104.86}, "shifts": [{"from": "the substrate's own line", "eV": {"r²SCAN": 1.66, "HSE06": 1.64, "PBEsol": 1.47}, "initial-state_part_in_r²SCAN_eV": 0.98, "final-state_part_in_r²SCAN_eV": 0.68}], "in_r²SCAN": {"bader_charge_without_and_with_the_hole_e": [1.59, 0.79], "correction_for_the_hole's_images_already_included_eV": 2.51}}, {"line": "Si 2p3/2", "atom": "Si9", "which_is": "surface Si bonded to H and 2 Si, and to C of the species", "atoms_like_it_with_itself": 1, "bond_lengths_ang": {"H": [1.5], "Si": [2.35, 2.36], "species C": [1.97]}, "height_over_the_clean_face's_outermost_heavy_atom_ang": -1.6, "binding_energy_eV": {"r²SCAN": 104.09, "HSE06": 104.21, "PBEsol": 104.12}, "shifts": [{"from": "the substrate's own line", "eV": {"r²SCAN": 0.85, "HSE06": 0.85, "PBEsol": 0.73}, "initial-state_part_in_r²SCAN_eV": 0.42, "final-state_part_in_r²SCAN_eV": 0.43}], "in_r²SCAN": {"bader_charge_without_and_with_the_hole_e": [1.16, -0.03], "correction_for_the_hole's_images_already_included_eV": 2.55}}], "agreement_of_the_functionals": {"shifts_whose_sign_they_agree_on": 9, "shifts_whose_sign_they_disagree_on": 0, "their_mean_span": "0.08 eV, or 3% of the shifts' mean size"}, "clean_face's_top_atoms'_binding_energies_in_r²SCAN_eV": ["Si bonded to N and 3 Si, 1.7 Å deep: 103.94", "Si bonded to H and 3 Si, 1.7 Å deep: 103.53", "Si bonded to 4 Si, 2.9 Å deep: 103.11"], "structure": {"about": "In Å, with z along the outward normal. The atoms with lines are numbered, and the rest of the species and the slab's nearest atoms follow.", "cell_ang": [[10.872, 0.0, 0.0], [0.0, 10.872, 0.0], [0.0, 0.0, 25.0]], "atoms": ["O1 0.00 0.00 0.00", "C2 1.05 -0.92 0.28", "F3 1.39 0.10 2.42", "O4 -1.36 -0.95 2.05", "C5 -1.06 -3.19 2.67", "C6 -0.57 -2.02 1.85", "C7 0.51 -2.09 1.06", "Si8 -0.70 0.95 -1.21", "Si9 2.00 -1.66 -1.27", "F -0.28 -4.27 2.53", "F -2.31 -3.55 2.32", "F -1.09 -2.87 3.97", "C 1.98 -0.16 1.24", "F 3.11 -0.84 1.49", "F 2.32 1.04 0.73", "H 1.05 -3.03 1.03", "H -1.03 -0.24 1.45", "H 2.93 -2.63 -0.60", "N -1.76 1.96 -0.35", "H -3.09 -1.35 0.92", "Si 3.34 -0.22 -2.56", "Si -2.06 -0.39 -2.59", "Si 0.55 -2.99 -2.56", "Si 0.72 2.35 -2.49", "H 1.83 3.38 0.95", "H -2.71 1.70 -0.11", "H -1.50 2.84 0.06", "H 4.76 1.25 -0.02", "H -0.93 -4.39 -0.01", "Si 4.27 1.61 -1.38", "N 2.14 4.00 0.22", "N -3.69 -1.63 0.15", "Si 2.54 3.33 -1.33", "H -4.47 -2.17 0.51", "H 4.16 -3.85 0.53", "Si -1.28 -3.88 -1.37", "H 5.47 -4.75 1.00"]}, "run_times": ["the ground state of a slab in VASP, in PBEsol and then r²SCAN, with its answer to a field (103 atoms): 1,342 s on 16 vCPUs (AMD EPYC).", "the ground state of a slab in VASP, in PBEsol and then r²SCAN and then HSE06 (103 atoms): 651 s on 16 vCPUs (Intel Xeon).", "a core hole of a slab in VASP, in PBEsol and then r²SCAN, 9 runs (103 atoms): 288 to 487 s each on 16 vCPUs (AMD EPYC, Intel Xeon).", "a core hole of a slab in VASP, in PBEsol and then r²SCAN and then HSE06, 9 runs (103 atoms): 352 to 737 s each on 16 vCPUs (AMD EPYC, Intel Xeon)."]}